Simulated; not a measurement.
{"formula": "CaYMgAl", "space_group": "P4mm", "property": "orbital make-up of the electronic states", "method": {"name": "r²SCAN, with Löwdin's projections of the states", "program": "our DFT code", "known_error": "In our tests on 61 crystals, our DFT code and VASP agreed within 0.05 eV on a centre and 1 point on a share nine times in ten, but another choice of orbitals often changes a share by 10 to 60% of itself, and typically moves a centre by 0.1 eV, or by 0.3 for an early metal's d and 0.7 for a metal's p."}, "notes": ["Our DFT code projects the states on free atoms' orbitals, made orthogonal by Löwdin's method, and our own script averages over energy, so counts and shares are approximate.", "A shell's centre is the mean energy of the middle 80% of its filled states, over all its element's atoms, and its marks are the means around their 10% and 90% points. Its count includes its share of the bonds, so a formally empty shell has one too.", "Energies are from the Fermi level, and states are counted down to −17 eV. A shell may have gaps between its marks, so its centre is a mean and needn't be a level. Weight in a distant band can pull a mark far out, and the centre too.", "Densities of states are of both spins, and are converged to about 5%, except beside narrow peaks and in dips. Those at the Fermi level are averaged over about 0.1 eV, so beside a steep edge they take in its tail.", "The rest of the states lies in shells that aren't named, such as most elements' outer s, or in no orbital, as between the atoms. Most metals' empty p shells aren't projected on, so their neighbours' counts and shares take in part of that weight.", "The empty d shell of Ca is projected on for the shares, and not for the counts.", "The d shells of Ca and Y are wide enough to take in part of the neighbours' states, so their weight in the filled states and at the Fermi level can be too high."], "structure": {"cell": {"a": 3.727, "c": 7.7}, "sites": [["Ca", "1a", 0, 0, 0], ["Y", "1a", 0, 0, 0.4676], ["Mg", "1b", 0.5, 0.5, 0.7259], ["Al", "1b", 0.5, 0.5, 0.2456]], "relaxed_in": "r²SCAN", "starting_structure": "a calculated one from the Alexandria database"}, "values": {"filled_shells": {"Y 4d": {"electrons_per_atom": 2.4, "centre_eV": -1.45, "lower_mark_eV": -3.9, "upper_mark_eV": -0.2}, "Al 3p": {"electrons_per_atom": 2.7, "centre_eV": -1.63, "lower_mark_eV": -3.9, "upper_mark_eV": -0.4}}, "states_at_the_fermi_level_per_eV_per_atom": 0.66, "mean_states_per_eV_per_atom_in_ranges_from_the_fermi_level": {"−1.5 to 0 eV": 0.69, "−0.3 to 0 eV": 0.75, "0 to 0.3 eV": 0.58, "0 to 1.5 eV": 0.6}, "shares_at_the_fermi_level_percent": {"Y 4d": 44, "Ca 3d": 19, "Al 3p": 17, "the rest": 20}, "states_at_the_fermi_level_per_eV_per_atom_of_its_element": {"Ca 3d": 0.51, "Y 4d": 1.16, "Al 3p": 0.44}}, "ground_state": {"method": "r²SCAN", "program": "our DFT code", "energy_above_hull_meV_per_atom": 74, "magnetic_order": "none"}, "notes_on_the_results": {"notes": ["Within 1.5 eV of the Fermi level the density of states, per eV and atom and averaged over about 0.1 eV, is highest (0.82) at +1.25 eV. Within 1.5 eV of the Fermi level it is lowest (0.33) at +0.80 eV."]}, "run_times": {"this_property": ["Our DFT code, r²SCAN single point with density of states, 2 runs (4 atoms, 500 k-points, 2,916-point k-mesh for the density of states): 23 s each on 4 vCPUs (AMD EPYC).", "Of these, the runs added for the analysis of the shells (methods run: r²SCAN) used 92 vCPU-seconds.", "Of these, the runs added for the analysis of the Fermi level (methods run: r²SCAN) used 92 vCPU-seconds.", "A calculation may also rest on runs that weren't added for it."]}}